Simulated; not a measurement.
{"material": "amorphous Si₆₆Ba₃₄ oxide", "family": "silicate glasses and oxynitrides", "design": {"base": "Si", "second": "Ba", "second_percent": 34, "third": null, "third_percent": 0, "fourth": null, "fourth_percent": 0, "nitrogen": 0}, "nominal_atomic_percent": {"Ba": 12.78, "O": 62.41, "Si": 24.81}, "method": "One cell of this glass, which learned potentials quenched from the melt and DFT then relaxed. One cell's values scatter about the glass's. Springs kept the hot anions from pairing. So fast a quench leaves more disorder than a real glass has, and the composition may really crystallise or unmix. VASP then calculated the cells in r²SCAN+rVV10 at one k-point, without spin. A cell counts as relaxed if no force is over 0.15 eV/Å. A learned potential proposes how the ions follow a strain or a field, and directions in which it slides are pinned. That can leave one cell's modulus a fifth too high. The moduli are Voigt's averages, an upper bound. Neighbours are counted within 1.32 times the cation's usual distance to its three nearest anions, and their means are over the cations. The mean bond length averages each kind of bond's median. The formation energy is from the elements' crystals and molecules, whose runs had their own cutoff and k-meshes, with no correction. The electrons' responses are plain r²SCAN's. The spectrum is of independent electrons on a finer mesh, with the empty bands raised by HSE06's shift. Tauc's line is fitted where α is 30,000 to 200,000 per cm, and no gap is given where it ends well below the cells' lowest transitions. The index is at 633 nm, from ε∞ in a finite field, with that spectrum's dispersion.", "check_against_measurements": {"summary": "Against measurements on dense films and bulk glasses of oxides and oxynitrides, this method's mean error, and its root-mean-square error in a change, were: density 1% low and 5% (45 cases); Young's modulus 18% low and 21% (29 cases); index 1% high and 3% (34 cases); dielectric constant κ 3% low and 37% (76 cases); Tauc gap 13% low and 23% (31 cases, and 1 with no value). Over amorphous materials of all sorts, they were 1% high and 2% for 50 bond lengths, and 1% high and 13% for 53 coordination numbers. No formation energy or thermal conductivity was compared.", "properties": {"density": {"bar": "met", "least_change_taken_as_resolved": "12%"}, "Young's modulus": {"bar": "missed, with an error in a change of 21% (23% among films), against a bar of 11% and 64% for predicting no change", "least_change_taken_as_resolved": "26%"}, "refractive index": {"bar": "missed, with an error in a change of 4.1% among films, against a bar of 3.5% and 19% for predicting no change", "least_change_taken_as_resolved": "7%"}, "dielectric constant κ": {"bar": "missed, with an error in a change of 37% (45% among films), against a bar of 15% and 90% for predicting no change", "least_change_taken_as_resolved": "57%"}, "Tauc gap": {"bar": "missed, with an error in a change of 23%, against a bar of 9% and 39% for predicting no change", "least_change_taken_as_resolved": "26%"}, "mean bond length": {"bar": "missed, with an error in a change of 2.7% among films, against a bar of 2% and 22% for predicting no change", "least_change_taken_as_resolved": "4%"}, "mean coordination number": {"bar": "missed, with an error in a change of 13% (15% among films), against a bar of 10% and 69% for predicting no change", "least_change_taken_as_resolved": "17%"}}}, "atoms_in_the_cell": {"Ba": 13, "O": 63, "Si": 25}, "density_g_per_cm3": 3.599, "youngs_modulus_gpa": 60.098, "mean_coordination": 5.263, "mean_bond_length_angstrom": 2.223, "formation_energy_ev_per_atom": -3.132, "bulk_modulus_gpa": 45.295, "shear_modulus_gpa": 23.497, "failures": [], "structure_from_the_learned_potential": {"cubic_cell_side_angstrom": 11.777, "positions_angstrom": {"Ba": [[8.852, 2.488, 4.698], [8.494, 7.333, 6.926], [10.368, 3.877, 1.076], [1.213, 0.601, 2.445], [4.502, 4.932, 7.875], [4.724, 3.399, 3.583], [2.238, 8.024, 1.302], [0.984, 8.477, 5.818], [5.559, 7.52, 10.648], [5.391, 9.682, 7.383], [9.746, 10.701, 5.188], [7.477, 1.101, 8.407], [2.458, 4.194, 0.168]], "O": [[3.473, 1.789, 1.806], [0.413, 11.385, 10.503], [0.948, 2.232, 11.361], [1.184, 2.059, 4.958], [1.992, 10.654, 0.704], [6.566, 5.906, 4.037], [8.957, 10.896, 1.109], [6.827, 9.773, 0.026], [2.84, 6.614, 10.498], [1.941, 4.606, 4.495], [6.523, 3.406, 8.585], [2.017, 9.116, 10.396], [0.522, 3.182, 2.695], [4.051, 3.024, 6.242], [10.713, 8.67, 4.08], [10.548, 8.96, 8.473], [4.422, 1.409, 11.097], [3.196, 5.474, 2.326], [11.008, 6.087, 3.497], [1.01, 7.538, 8.622], [11.363, 8.047, 10.836], [5.773, 5.043, 10.47], [7.935, 7.409, 9.634], [10.194, 0.527, 3.078], [4.671, 8.688, 0.977], [2.883, 11.454, 9.946], [6.253, 1.618, 4.176], [0.279, 5.818, 0.43], [2.04, 7.308, 3.906], [8.089, 9.809, 7.859], [5.67, 10.763, 4.798], [8.977, 5.4, 5.012], [4.976, 11.343, 1.203], [9.526, 6.312, 11.598], [8.42, 4.821, 9.725], [9.019, 10.375, 10.285], [10.108, 11.436, 8.075], [3.915, 1.699, 8.562], [6.555, 9.713, 2.595], [0.434, 1.141, 7.388], [2.805, 0.607, 6.404], [5.359, 0.73, 6.602], [7.768, 0.355, 5.82], [5.234, 8.237, 4.396], [0.697, 11.236, 5.286], [5.927, 6.748, 6.516], [4.096, 5.885, 4.828], [10.767, 0.935, 0.49], [8.318, 4.389, 2.706], [11.211, 4.01, 5.02], [10.772, 1.622, 9.629], [7.667, 9.028, 5.005], [5.982, 1.985, 1.242], [5.414, 11.392, 9.27], [8.553, 1.753, 1.456], [10.34, 6.435, 9.094], [10.845, 7.885, 1.561], [8.723, 7.093, 2.976], [3.63, 8.077, 8.447], [11.055, 6.536, 6.175], [9.708, 2.066, 7.18], [7.458, 0.477, 11.254], [7.499, 3.019, 11.111]], "Si": [[1.841, 10.665, 10.896], [5.489, 6.734, 4.98], [2.746, 5.888, 3.811], [6.957, 4.097, 9.959], [8.127, 5.694, 3.574], [11.302, 7.737, 9.244], [10.313, 7.534, 3.063], [4.609, 1.121, 0.919], [8.075, 10.759, 11.528], [10.986, 6.971, 0.224], [7.328, 1.835, 0.384], [2.439, 7.805, 9.493], [1.231, 0.776, 6.013], [6.282, 0.457, 5.243], [4.207, 0.55, 9.717], [6.382, 9.406, 4.169], [3.994, 1.599, 6.925], [5.675, 9.877, 1.242], [9.645, 0.51, 1.596], [10.66, 5.552, 5.017], [9.386, 10.116, 8.715], [10.721, 1.211, 8.034], [11.704, 1.12, 10.886], [8.975, 6.291, 10.034], [0.792, 3.481, 4.235]]}}, "structure_relaxed_by_dft": {"cubic_cell_side_angstrom": 11.727, "positions_angstrom": {"Ba": [[8.884, 2.458, 4.589], [8.444, 7.282, 6.905], [10.319, 3.834, 1.005], [1.213, 0.564, 2.461], [4.403, 4.931, 7.856], [4.778, 3.442, 3.521], [2.183, 7.956, 1.261], [1.02, 8.445, 5.803], [5.493, 7.477, 10.617], [5.414, 9.659, 7.363], [9.716, 10.623, 5.23], [7.493, 1.141, 8.372], [2.512, 4.157, 0.103]], "O": [[3.444, 1.813, 1.819], [0.404, 11.312, 10.408], [0.979, 2.183, 11.326], [1.177, 2.038, 4.959], [1.954, 10.578, 0.686], [6.534, 5.929, 4.015], [8.918, 10.802, 1.116], [6.768, 9.722, 0.013], [2.841, 6.55, 10.386], [1.944, 4.56, 4.421], [6.412, 3.396, 8.607], [2.023, 9.059, 10.301], [0.398, 3.12, 2.717], [4.044, 3.049, 6.19], [10.716, 8.651, 4.062], [10.508, 8.91, 8.405], [4.387, 1.456, 11.055], [3.21, 5.457, 2.277], [10.978, 6.06, 3.499], [0.991, 7.455, 8.552], [11.32, 8.006, 10.766], [5.672, 4.991, 10.541], [7.872, 7.419, 9.606], [10.181, 0.454, 3.087], [4.61, 8.64, 0.969], [2.888, 11.41, 9.912], [6.276, 1.646, 4.154], [0.283, 5.771, 0.394], [2.004, 7.272, 3.852], [8.074, 9.785, 7.795], [5.647, 10.756, 4.786], [8.938, 5.372, 4.977], [4.915, 11.299, 1.181], [9.464, 6.301, 11.564], [8.305, 4.826, 9.7], [8.982, 10.308, 10.241], [10.1, 11.398, 8.059], [3.864, 1.734, 8.522], [6.494, 9.68, 2.581], [0.495, 1.135, 7.405], [2.84, 0.6, 6.359], [5.38, 0.778, 6.593], [7.771, 0.364, 5.81], [5.168, 8.238, 4.417], [0.708, 11.166, 5.296], [5.886, 6.71, 6.514], [4.061, 5.87, 4.801], [10.731, 0.886, 0.49], [8.249, 4.375, 2.663], [11.191, 4.014, 5.077], [10.724, 1.638, 9.606], [7.618, 8.982, 4.99], [5.96, 1.966, 1.267], [5.418, 11.403, 9.231], [8.538, 1.711, 1.493], [10.257, 6.386, 9.056], [10.84, 7.855, 1.548], [8.708, 7.081, 2.951], [3.594, 8.033, 8.323], [10.987, 6.548, 6.177], [9.717, 2.065, 7.119], [7.44, 0.472, 11.224], [7.485, 3.017, 11.11]], "Si": [[1.83, 10.601, 10.824], [5.447, 6.725, 4.973], [2.73, 5.86, 3.761], [6.862, 4.079, 9.982], [8.09, 5.684, 3.542], [11.239, 7.675, 9.179], [10.302, 7.513, 3.05], [4.572, 1.135, 0.923], [8.035, 10.69, 11.483], [10.942, 6.937, 0.212], [7.313, 1.82, 0.418], [2.425, 7.75, 9.393], [1.255, 0.761, 6.01], [6.287, 0.488, 5.229], [4.19, 0.589, 9.673], [6.333, 9.386, 4.159], [4.0, 1.627, 6.887], [5.614, 9.832, 1.228], [9.624, 0.454, 1.607], [10.617, 5.542, 5.023], [9.363, 10.079, 8.672], [10.714, 1.222, 8.008], [11.664, 1.091, 10.843], [8.894, 6.28, 10.009], [0.768, 3.452, 4.234]]}}, "run_times": ["melt and quench on the learned potential PET-MAD-S 1.6, 6 runs (99 to 101 atoms): 3,402 to 7,316 s each on 4 vCPUs (AMD EPYC, Intel Xeon).", "r²SCAN+rVV10 relaxation in VASP, 6 runs (99 to 101 atoms): 375 to 1,752 s each on 16 vCPUs (AMD EPYC, Intel Xeon).", "r²SCAN response to a field in VASP, 4 runs (101 atoms): 921 to 1,876 s each on 16 vCPUs (AMD EPYC, Intel Xeon).", "r²SCAN+rVV10 force constants in VASP, 4 runs (101 atoms): 423 to 724 s each on 16 vCPUs (AMD EPYC, Intel Xeon).", "r²SCAN+rVV10 elastic constants in VASP, 6 runs (99 to 101 atoms): 765 to 1,608 s each on 16 vCPUs (AMD EPYC, Intel Xeon).", "HSE06 levels in VASP, 4 runs (101 atoms): 267 to 347 s each on 16 vCPUs (AMD EPYC, Intel Xeon).", "r²SCAN optical spectrum in VASP, 4 runs (101 atoms): 506 to 1,217 s each on 16 vCPUs (AMD EPYC, Intel Xeon)."]}